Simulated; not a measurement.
{"formula": "Rb3FeS3", "space_group": "Cmce", "property": "refractive index and optical absorption", "method": {"name": "r²SCAN+rVV10 by independent particles, moved to HSE06's gap, without excitons, local fields, phonons or spin–orbit coupling", "program": "dft", "known_error": "We have no test on magnets, and in our tests on 54 other crystals with direct gaps over 1.2 eV, it missed the refractive index measured below the gap by 3% on average."}, "notes": ["In a magnet one shift for all transitions is crude, and those within an ion's own shell, which colour many such crystals, are missing.", "HSE06 can open a false gap in a magnetic chalcogenide, pnictide or intermetallic compound of V, Cr, Fe, Co or Ni that is really a metal, or make a real gap far too wide: in one of our tests three times the measured one.", "The onsets share the error of HSE06's gap. In our tests on 44 magnetic insulators of 3d metals, HSE06 missed the measured gap, mostly an edge of absorption, by 0.7 eV on average, and was usually too wide.", "The remaining notes are on the crystal's structure and ground state.", "Without a U, the gap in r²SCAN+rVV10 of a compound with moments on an open d shell can be several times too narrow.", "r²SCAN+rVV10 can choose the wrong magnetic order, or give one to a crystal that really has none."], "structure": {"cell": {"a": 18.753, "b": 6.902, "c": 12.905}, "sites": [["Rb", "8f", 0, 0.1318, 0.1835], ["Rb", "16g", 0.1774, 0.1479, 0.8745], ["Fe", "8d", 0.4215, 0, 0], ["S", "8f", 0, 0.2199, 0.4326], ["S", "16g", 0.1465, 0.142, 0.6217]], "relaxed_in": "r²SCAN+rVV10", "starting_structure": "a calculated one from the Materials Project"}, "values": {"refractive_index_at_long_wavelengths": 1.98, "electronic_permittivity": 3.92, "refractive_index_at_589_nm": 2.1, "refractive_index_at_589_nm_by_polarisation": {"along a": 2.19, "along b": 2.04, "along c": 2.09}, "birefringence_at_long_wavelengths": 0.105, "birefringence_at_589_nm": 0.15, "abbe_number": 8.1, "onset_of_direct_absorption_at_1_per_μm_eV": 2.85, "onset_above_band_gap_eV": 0.05, "onset_of_direct_absorption_at_10_per_μm_eV": 3.18, "direct_absorption_at_589_nm_per_μm": 0, "efficiency_of_an_ideal_solar_cell_0.5_μm_thick_by_direct_absorption_percent": 6.4}, "ground_state": {"method": "r²SCAN+rVV10", "program": "dft", "energy_above_hull_meV_per_atom": 0, "magnetic_order": "antiferromagnetic"}, "notes_on_the_results": {"notes": ["Every transition is moved up by 1.19 eV, which makes the least direct gap 2.80 eV, as in HSE06. That is also its band gap.", "The transition across r²SCAN+rVV10's least direct gap is forbidden or nearly so: its Kane energy 2|p|²/m is under 0.01 eV. The first transition at that point whose mean Kane energy is 1 eV or more lies 1.34 eV higher.", "Some polarisation reaches 1 per μm at 2.83 eV, and at 3.09 eV all of them do, a spread of 0.25 eV. By axis, it is first reached at 3.09 eV along a, 2.87 eV along b and 2.83 eV along c.", "Up to 10 eV, the mean ε₂, smoothed by 0.1 eV, has 5 peaks, of which the lowest in energy and the most prominent are 3.8 at 3.7 eV, 2.3 at 5.5 eV, 4.0 at 6.3 eV and 4.1 at 7.8 eV.", "Sunlight (AM1.5G) offers 3.1 mA/cm² above the band gap of 2.80 eV, of which a film 500 nm thick on a mirror, with no reflection at its front, absorbs 2.8. With only the radiative loss of a perfect absorber with that gap, a film's efficiency would be 6.4%."]}, "run_times": {"this_property": ["HSE06 single point (56 atoms, 4 k-points, spin-polarised): 65 s on 32 vCPUs (AMD EPYC).", "r²SCAN+rVV10 single point with independent-particle optics (56 atoms, 30 k-points, 575 bands, k·p interpolation between the k-points, spin-polarised): 6.5 min on 16 vCPUs (AMD EPYC).", "r²SCAN+rVV10 single point with independent-particle optics (56 atoms, 30 k-points, 1 k-point for the optics, 143 empty bands, spin-polarised): 7.0 min on 16 vCPUs (AMD EPYC).", "Together these used 4.2 vCPU-hours."]}}